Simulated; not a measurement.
{"formula": "Sb2Se3", "space_group": "Pnma", "property": "point defect", "of": {"defect": "H on Se's site", "site": ["Se", "4c", 0.3721, 0.25, 0.5542]}, "method": {"name": "HSE06 supercell at one k-point, with the atoms relaxed from where r²SCAN+rVV10 left them after a search in PBEsol, and corrected for its size, with r²SCAN+rVV10's changes of energy in a larger supercell of 120 atoms", "program": "VASP 6.6.1, with our DFT code for the band gap and the permittivities, and pydefect 0.10.1 for the correction", "known_error": "This sort of defect wasn't checked systematically, but donors' levels deeper than 0.1 eV were 0.3 eV from measured ones on average, and anion vacancies' 0.5 eV; those tests had no larger supercell and no relaxation in the hybrid. This method failed a later check on impurities of many sorts, though it would have passed without the cases in Ge. It missed 11 of 52 measured levels, and we allowed at most a fifth. With each missed one put at a band edge, it was off by 17% of the gap on average, and a guess of mid-gap by 24%. That leaves out 54 more, which it hadn't settled or hadn't been run for. Of the 33 in hosts other than Ge it missed 2, and was off by 9%, against that guess's 24%."}, "notes": ["Only the nearest neighbours are listed, so longer bonds may be left out. An element's sites are numbered in the order in which the structure lists them.", "The remaining notes are on the crystal's structure and ground state.", "Without spin–orbit coupling, a narrow gap in r²SCAN+rVV10 of a compound of Sb, Te, Hg or Tl can be too wide as well as too narrow."], "values": {"host_band_gap_eV": 1.45, "stable_charges": [1, -1], "further_charges_may_be_stable": true, "transition_levels": [{"charges": "+1/-1", "above_valence_band_eV": 1.12, "below_conduction_band_eV": 0.33}]}, "structure": {"cell": {"a": 12.011, "b": 3.989, "c": 11.603}, "sites": [["Sb", "4c", 0.0302, 0.25, 0.1709], ["Sb", "4c", 0.3552, 0.25, 0.9615], ["Se", "4c", 0.0531, 0.25, 0.6287], ["Se", "4c", 0.2104, 0.25, 0.306], ["Se", "4c", 0.3721, 0.25, 0.5542]], "relaxed_in": "r²SCAN+rVV10", "starting_structure": "a measured one from the Crystallography Open Database"}, "ground_state": {"method": "r²SCAN+rVV10", "program": "our DFT code", "energy_above_hull_meV_per_atom": 0, "magnetic_order": "none"}, "notes_on_the_results": {"notes": ["Charges from +1 to −1 were calculated, in a supercell of 60 atoms whose images lie 11.6 Å apart. There, at one mean-value k-point, away from Γ, VASP relaxed 35 defect structures with PBEsol, and then, with r²SCAN+rVV10, the best at each charge that the defect held. A relaxation stops, often at its first step in the second functional, once it is predicted to gain under 4 meV more in the first or 8 meV in the second, and that gain is counted. One that runs out of steps may have up to 50 meV left. The size correction (after Kumagai and Oba) uses a static permittivity of 13 to 111 by axis. Each of three sites of Se had its own search through the charges. The numbers here are for the site Se3, on which the defect costs least in r²SCAN+rVV10, to within 0.05 eV, at a charge of −1.", "VASP then relaxed the perfect cell and three of the defect's structures in HSE06, on the same lattice but without dispersion forces. The perfect cell's atoms moved by up to 0.05 Å, which gained 0.25 eV, and the defect's structures were given the same moves beforehand. The valence-band top is the perfect cell's highest level, moved by r²SCAN's step from its k-point to the true top. The gap of 1.45 eV is HSE06's by our DFT code on r²SCAN's structure, plus the 0.04 eV by which relaxing widened it at the cell's k-point. These values leave out spin–orbit coupling, which narrows the ground state's gap by 0.08 eV.", "With r²SCAN+rVV10, VASP also relaxed the states that are stable or nearly so in a larger supercell, of 120 atoms whose images lie 16.7 Å apart, and corrected them likewise. That changed their energies by −0.03 eV at +1, −0.02 eV at 0 and +0.01 eV at −1. HSE06 wasn't run in that cell, and its energies at those charges are given the same changes.", "As the Fermi level rises through the gap, the defect's charge goes from +1 to −1. (+1/−1) lies 1.12 eV above the valence-band top and 0.33 eV below the conduction-band bottom. It takes more than one electron at once, but there the charge 0 lies 0.10 eV higher, so near that a negative U isn't shown.", "Counting from the valence-band top, the study from r²SCAN+rVV10's energies, in HSE06's gap of 1.41 eV on r²SCAN's structure, has (+1/−1) at 0.95 eV.", "At a charge of +1, it has 1 Sb at 1.74 Å, where Se had 2 Sb at 2.66 Å (of which 1 Sb is now 3.54 Å away), and lies 0.9 Å off the site. At a charge of −1, it has 1 Sb at 1.74 Å, where Se had 2 Sb at 2.66 Å (of which 1 Sb is now 3.69 Å away), and lies 1.2 Å off the site, and one Sb atom has moved 0.8 Å towards the defect's site.", "The defect's own relaxation in HSE06 gained 0.05 eV at +1, 0.04 eV at 0 and 0.03 eV at −1.", "The following capture's numbers are only for information, and aren't settled, since one of its two states isn't counted as stable. At a charge of −1 the defect can capture a hole from the valence-band top, which frees 1.02 eV. The atoms then move, by 10.2 amu^½ Å in mass-weighted distance, and give 0.69 eV to phonons, so the emission peaks at 0.33 eV. Of that relaxation, 0.09 eV is the correction for the cell's size, mostly for the ions' polarisation beyond it. The motion and its forces are only those within the cell. By the forces that set off that motion, the phonons' mean energy is 9 meV, and so the Huang–Rhys factor is 74. That makes the band 0.19 eV wide at half its height in the cold, and 0.45 eV at 300 K. The two states' parabolas cross 0.04 eV up, which is the classical barrier to capture without light. Any error in HSE06's gap passes into these energies. This capture is at the level (0/−1), 1.02 eV above the valence-band top and 0.42 eV below the conduction-band bottom. That isn't among the levels above, since the state at a charge of 0 misses being stable by 0.10 eV where it comes nearest. In that state, with one unpaired electron and 60% of the atoms' spin on one Sb, it has 1 Sb at 1.74 Å, where Se had 2 Sb at 2.66 Å (of which 1 Sb is now 3.51 Å away), and lies 1.0 Å off the site.", "The levels on the other sites are only for information, and are from r²SCAN+rVV10's energies in the first supercell, counted from HSE06's valence-band top. On Se2 it costs 0.01 eV more in mid-gap, and has (+1/−1) at 1.21 eV. On Se1 it costs 0.07 eV less in mid-gap, and has (+1/−1) at 1.08 eV.", "The functionals r²SCAN+rVV10, HSE06 and DD-RSH-CAM agree that this defect can turn positive (a donor level) or negative (an acceptor level), and that it is stable at a charge of +1 and −1. A level counts here however deep it is, and needn't dope the crystal. Further charges may be stable in r²SCAN+rVV10 and HSE06. The one level that can be compared is (+1/−1): r²SCAN+rVV10, HSE06 and DD-RSH-CAM put it 67%, 77% and 80% of the way up their gaps, and differ by 13% of the gap. These results aren't independent: each hybrid starts from r²SCAN+rVV10's structures and spins and tries no other charge, and r²SCAN+rVV10 takes HSE06's band edges."]}, "run_times": {"this_property": ["Our DFT code, r²SCAN single point (20 atoms, 20 k-points): 16 s on 4 vCPUs (AMD EPYC).", "Our DFT code, r²SCAN single point (20 atoms, 84 k-points): 13 s on 16 vCPUs (AMD EPYC).", "Our DFT code, r²SCAN single point with band energies, 3 runs (20 atoms, 20 k-points): from 10 s (bands at 41 k-points) to 18 s (bands at 59 k-points) on 16 vCPUs (AMD EPYC), summing to 44 s.", "Our DFT code, r²SCAN single point with band energies (20 atoms, 32 k-points, bands at 4 k-points): 24 s on 4 vCPUs (AMD EPYC).", "Our DFT code, HSE06 single point with band energies (20 atoms, 32 k-points, bands at 4 k-points): 4.3 min on 32 vCPUs (AMD EPYC).", "Our DFT code, r²SCAN DFPT Γ-point phonons, permittivity and Born charges with their ground state (20 atoms, 40 k-points, 240-point k-mesh for the density and further k-points of its own for the field's response): 8.1 min on 16 vCPUs (AMD EPYC).", "Our DFT code, r²SCAN DFPT Γ-point phonons with their ground state (20 atoms, 162 k-points): 3.9 min on 16 vCPUs (AMD EPYC).", "pydefect, finite-size charge corrections, 37 runs: 2 to 4 s each on 4 vCPUs, summing to 87 s.", "Its runs, timed or not, include those on the perfect crystal, and the semilocal search for the defect's structures."]}}